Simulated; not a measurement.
{"formula": "IrP2O7", "space_group": "P-1", "property": "lattice thermal conductivity", "of": {"temperature_K": 600}, "method": {"name": "the phonons' Boltzmann equation with three-phonon, four-phonon and isotope scattering but none by spins, and wave-like tunnelling between branches, on forces from r²SCAN", "program": "The DFT code, phono3py 4.13 and FourPhonon 1.3, with our own scripts for the force constants", "known_error": "In our test of r²SCAN near 300 K on 44 crystals that are bonded in three dimensions, it lay typically 13% above single crystals' measured values and 50% above polycrystals', and one in ten was off by a factor of 2. None of those was a metal or a magnet, or held hydrogen."}, "notes": ["The crystal is taken as perfectly ordered, and any mixing of its elements on one kind of site, as in a solid solution, would usually lower the conductivity, and greatly if their masses differ widely.", "The conductivity is a mean over directions, for the perfect lattice as it is at 0 K, whether or not that survives to this temperature.", "The force constants were fitted to the forces in 70 randomly displaced supercells, with Born charges found by perturbation theory with PBEsol+U, on the crystal as relaxed in that, with a U of 2.5 eV on Ir.", "The forces are those of the antiferromagnetic state that was calculated, at 0 K. Heat that the spins carry is left out, and so is their scattering of phonons. That scattering would lower the lattice's part, above all where the spins are disordered. In our test at 300 K, MnF₂, MnO and MnTe, and NiO and Fe₂O₃ with a U, came out at 0.7 to 1.4 times their measured conductivities, but Cr₂O₃ at 3.4 times.", "The strongest bonds set the cubic forces' share, which says little of a loosely held atom.", "The carriers' medians are weighted by the heat that each mode carries, and that of the free path needn't be the product of the other two. These medians follow whichever modes still carry the heat, so more scattering can raise them.", "Branches are counted from the lowest at each wavevector.", "The phonons' mesh has 315 wavevectors, and a listed mode's share of the heat is that of all its equivalent wavevectors together. The modes nearest Γ also stand for the longer waves that the mesh misses, so their shares, and those of the lowest frequencies, depend on the mesh. The four-phonon rates are sampled at random, so the lifetime and share of a mode that is scattered mostly that way can be far off.", "Tunnelling between branches is in the conductivity, and is left out of the shares of the heat and of the medians.", "An element's sites are numbered in the order in which the structure lists them.", "The heat capacity and the diffusivity too are the vibrations' alone.", "Wavevectors q are in the reciprocal axes of the conventional cell.", "The values leave out spin–orbit coupling.", "The remaining notes are on the crystal's structure and ground state.", "The magnetic orders were compared without spin–orbit coupling, which is strong on Ir, and can change which is lowest.", "r²SCAN can choose the wrong magnetic order, or give one to a crystal that really has none."], "caution": "The crystal's structure or ground state is in some doubt; see the notes after the results.", "structure": {"cell": {"a": 4.772, "b": 6.853, "c": 8.067, "alpha": 91.36, "beta": 92.03, "gamma": 106.79}, "sites": [["Ir", "1a", 0, 0, 0], ["Ir", "1h", 0.5, 0.5, 0.5], ["P", "2i", 0.0327, 0.6398, 0.2632], ["P", "2i", 0.3871, 0.7545, 0.8085], ["O", "2i", 0.1389, 0.827, 0.1631], ["O", "2i", 0.1263, 0.327, 0.5817], ["O", "2i", 0.1866, 0.5327, 0.8535], ["O", "2i", 0.2086, 0.9063, 0.822], ["O", "2i", 0.2956, 0.561, 0.3021], ["O", "2i", 0.3621, 0.2166, 0.0613], ["O", "2i", 0.4686, 0.7489, 0.6286]], "relaxed_in": "r²SCAN", "starting_structure": "a guess, made by putting other elements into another crystal's structure, and relaxing or resizing it with learned potentials"}, "values": {"conductivity_W_per_m_K": 3.3, "conductivity_by_axis_W_per_m_K": {"a": 3.8, "b": 3.3, "c": 3.1}, "principal_conductivities_W_per_m_K": [2.5, 3.4, 4.0], "isotopically_pure_conductivity_W_per_m_K": 3.3, "conductivity_in_100_nm_grains_W_per_m_K": 2.6, "conductivity_by_axis_within_one_100_nm_grain_W_per_m_K": {"a": 3.1, "b": 2.5, "c": 2.5}, "frequency_below_which_heat_is_carried_in_100_nm_grains_cm-1": {"50%": 69, "90%": 215}, "percent_of_heat_by_the_lowest_three_branches_in_100_nm_grains": 63, "lattice_thermal_diffusivity_mm2_per_s": 1.2, "isochoric_heat_capacity_MJ_per_m3_K": 2.8, "heat_carriers": {"median_free_path_nm": 19, "median_speed_km_per_s": 3.2, "median_lifetime_ps": 5.3, "percent_of_heat_capacity_that_carries_half_the_heat": 0.69}, "frequency_below_which_heat_is_carried_cm-1": {"50%": 59, "90%": 180}, "percent_of_heat_by_frequency_cm-1": {"0 to 50": 40, "50 to 100": 32, "100 to 150": 12, "150 to 200": 6, "200 to 250": 2, "250 to 300": 1, "300 to 350": 1, "over 350": 4}, "percent_of_heat_by_branch": {"1": 23, "2": 25, "3": 23, "4": 4, "5": 3, "6": 3, "7 to 60": 19}, "modes_that_carry_the_most_heat": [{"branch": 3, "at": "q = (0, 1/7, 0)", "equivalent_wavevectors": 2, "frequency_cm-1": 36, "speed_km_per_s": 5.5, "lifetime_ps": 28, "percent_of_heat": 5.3}, {"branch": 3, "at": "q = (1/9, 0, 0)", "equivalent_wavevectors": 2, "frequency_cm-1": 45, "speed_km_per_s": 5.8, "lifetime_ps": 13, "percent_of_heat": 3.0}, {"branch": 2, "at": "q = (0, 1/7, 0)", "equivalent_wavevectors": 2, "frequency_cm-1": 29, "speed_km_per_s": 4.6, "lifetime_ps": 22, "percent_of_heat": 2.9}, {"branch": 2, "at": "q = (1/9, 0, 0)", "equivalent_wavevectors": 2, "frequency_cm-1": 27, "speed_km_per_s": 4.2, "lifetime_ps": 17, "percent_of_heat": 2.0}, {"branch": 2, "at": "q = (1/9, 0, −1/5)", "equivalent_wavevectors": 2, "frequency_cm-1": 38, "speed_km_per_s": 4.3, "lifetime_ps": 17, "percent_of_heat": 1.9}, {"branch": 2, "at": "q = (0, 0, 1/5)", "equivalent_wavevectors": 2, "frequency_cm-1": 36, "speed_km_per_s": 4.5, "lifetime_ps": 12, "percent_of_heat": 1.8}, {"branch": 3, "at": "q = (0, 0, 1/5)", "equivalent_wavevectors": 2, "frequency_cm-1": 41, "speed_km_per_s": 5.2, "lifetime_ps": 8.5, "percent_of_heat": 1.7}, {"branch": 1, "at": "q = (1/9, 0, −1/5)", "equivalent_wavevectors": 2, "frequency_cm-1": 33, "speed_km_per_s": 3.4, "lifetime_ps": 21, "percent_of_heat": 1.5}], "heat_capacity_weighted_anharmonic_linewidth_percent_of_frequency": 3.3, "cubic_forces_at_classical_thermal_displacements_percent_of_harmonic": 19, "four_phonon_percent_of_heat_carrying_phonons_scattering": 31, "tunnelling_percent_of_conductivity": 14}, "ground_state": {"method": "r²SCAN", "program": "dft", "energy_above_hull_meV_per_atom": 0, "magnetic_order": "antiferromagnetic"}, "notes_on_the_results": {"notes": ["The direction of the lowest principal value lies 42° from the normal to a and c.", "The conductivity would be 48% higher without four-phonon scattering, and 1% lower in the relaxation-time approximation.", "Our own correction for the longest sound waves, which phono3py's mesh samples poorly, gives 13% of the conductivity.", "The grains' walls are taken to scatter every phonon. The conductivity in grains includes 0.48 W/(m K) of tunnelling, which was calculated again with the walls' scattering added to the modes' widths. The values by axis within one grain include tunnelling.", "Tunnelling isn't calculated again for the mean values without four-phonon scattering and with one isotope of each element, but is held at 0.47 W/(m K).", "By the fitted force constants, the lowest optical mode at Γ is 83 cm⁻¹, with 86% of its kinetic energy on O (23% on O2 and 19% on O5) and 14% on P; and the lowest mode of the waves that double the cell, at q = (0, 1/2, 1/2), is 40 cm⁻¹, with 62% of its kinetic energy on Ir (38% on Ir2 and 24% on Ir1) and 29% on O. A mode can be low because its atoms are heavy, so these shares needn't show which atom is held most loosely.", "A separate calculation of its harmonic spectrum, by frozen waves, found no imaginary mode at its own wavevectors.", "The remaining notes are on the crystal's structure and ground state.", "Without a U, the gap in r²SCAN of a compound with moments on an open d shell can be several times too narrow."]}, "run_times": {"this_property": ["Drawing of randomly displaced supercells: 5 s on 4 vCPUs (AMD EPYC).", "r²SCAN single point, 74 runs (spin-polarised): from 26 s (120 atoms, 6 k-points) to 5.6 min (200 atoms, 9 k-points) on 16 vCPUs, summing to 2.0 h.", "PBEsol+U single point, 4 runs (40 atoms, spin-polarised): from 12 s (24 k-points) to 47 s (90 k-points) on 16 vCPUs (AMD EPYC), summing to 1.9 min.", "PBEsol+U search for the lowest filling of the orbitals (40 atoms, 8 k-points, spin-polarised, light settings): 2.1 min on 4 vCPUs (AMD EPYC).", "PBEsol+U relaxation (40 atoms, 45 k-points, spin-polarised, 7 steps): 35 s on 16 vCPUs (AMD EPYC).", "PBEsol+U single point with band energies, 2 runs (40 atoms, 90 k-points, spin-polarised): 55 s (bands at 76 k-points) and 1.7 min (bands at 156 k-points) on 16 vCPUs (AMD EPYC).", "PBEsol+U DFPT permittivity and Born charges with their ground state (40 atoms, 48 k-points, further k-points of its own for the field's response, spin-polarised): 3.1 min on 16 vCPUs (AMD EPYC).", "phono3py and FourPhonon, phonon Boltzmann transport with three-phonon scattering and randomly sampled four-phonon processes, after a fit of force constants to given forces (20 atoms, 315 three-phonon q-points): 17 min on 16 vCPUs (AMD EPYC).", "Together these used 39 vCPU-hours."]}}